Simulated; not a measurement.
{"property": "capture of carriers at a defect's level", "host": "crystalline InGaZnO₄, with Ga and Zn ordered in rows", "formula": "InGaZnO4", "space_group": "P2/m", "defect": "an interstitial F", "symbol": "F_i", "level": "(0/-1)", "series": ["Capture at the levels of F_i in crystalline InGaZnO₄, with Ga and Zn ordered in rows", "Capture at the (0/-1) level of F_i in crystalline InGaZnO₄, with Ga and Zn ordered in rows, alone and with a neighbouring defect", "Capture at the (0/-1) level of interstitials in crystalline InGaZnO₄, with Ga and Zn ordered in rows", "Capture at the (0/-1) level of interstitial F, in several hosts"], "method": "Every value is calculated by DFT, and not measured, in our plane-wave PAW DFT code. Each is under its method's name: the screened hybrid HSE06; DD-r²SCAN, which is r²SCAN with a share of 1/ε∞ = 0.247 of unscreened exact exchange; the middle-range hybrid HISS; or plain r²SCAN, whose gap is too narrow. The cell has 168 sites, on r²SCAN's lattice, with one mean-value k-point and smooth cutoffs centred on 510 eV (HSE06 and HISS) and 570 eV (DD-r²SCAN and r²SCAN). Each charge's start came from a search of many sites, shapes and spins in r²SCAN and HSE06, on an earlier build. HSE06 relaxed those starts. To find two states that a downhill path joins, one charge's structure is then given the other charge and relaxed. Each method relaxed both states at those spins, and followed each along the line through the minima, with closed shells kept unpolarised. Lower electronic states were searched for at both minima's structures, and not at the other points. The points take a looser SCF tolerance than the default, which moved a test's energy by under 0.2 meV. Where the carrier leaves its orbital on the defect, the difference of the two curves is extended as a straight line. Levels have Kumagai and Oba's correction (Phys. Rev. B 89, 195205), and count from that method's own band edges. The ions beyond the cell are added, as a second vibration that a point charge displaces, to the relaxation energies, Huang–Rhys factors, light, barriers and cross-sections. Cross-sections follow Alkauskas, Yan and Van de Walle (Phys. Rev. B 90, 075202), on each method's anharmonic curves. All take HSE06's electron–phonon coupling with the bands within 26 meV of the edge, uncorrected for the cell's charge, and a point charge's Sommerfeld factor at HSE06's harmonic mean mass. That analysis is by our own code. There is no spin–orbit coupling, dispersion term, vibrational entropy or narrowing of the gap by vibrations.", "lab_check": {"result": "This kind missed most of the marks that were set before it was compared with measurements. Only its levels passed. The figures are HSE06's, mostly for Si, Ge and GaN, and no gate oxide or silicon nitride was checked.", "levels": "Passed in HSE06 and DD-r²SCAN, and missed in the other two. 55 of 57 were found, and missed by 0.13 eV on average (10% of the gap), and by up to 0.67. DD-r²SCAN's missed by 0.13, HISS's by 0.18 and r²SCAN's by 0.28. Differences within a host missed by 0.14 eV, which is 90% of their mean size, though those over 0.2 eV had the right sign in 93% of pairs. The only three in oxides (Ga₂O₃ and ZnO) were all about 0.4 eV too shallow (34 to 71% of their depth). HSE06's gaps of GaN and AlN are 8% too narrow, and the other hybrids' 5 to 16% too wide. Oxides' gaps may be further off.", "relaxation_energies": "Missed. 20 were too large by 0.17 eV on average (53% of the measured mean), as an offset and not a factor, and the other hybrids' were larger still. In GaN about 0.07 eV of that comes from how the measured ones are defined. Changes within a host were good to 28%, and those over 0.1 eV had the right sign in 96% of pairs. Ten phonon energies were 37% too low, largely as they leave out the ions beyond the cell.", "light": "Missed. All 16 energies were too low, by 0.45 eV on average (17%; DD-r²SCAN's missed by 12% and HISS's by 11%) and by up to 1.3 in ZnO, though changes over 0.2 eV within a host all had the right sign. Ten widths in GaN were within 11% on average, but their order was unreliable.", "cross_sections": "Missed badly. 30 of 44 got a value. The 16 that release under three times their relaxation energy were off by a median factor of 10, and by up to 10⁵. The other 14 were off by a median factor of about 6,000, and by up to 10¹⁰ or more, nearly all too low, as were all 7 at attractive centres.", "barriers": "Missed. The cross-sections' own had a value for only 11, which missed by 0.02 eV on average, or as much as their size. Of the 16 classical barriers on the curves, 8 were under 0.1 eV, and the rest were 0.12 to 2.3 eV. So a high barrier or a small cross-section here doesn't show that the real capture is slow."}, "known_error": "A random sample, of 69 levels of 25 defects, was repeated in HSE06 in a cell about twice as large, at one k-point. In gaps over 2 eV the levels moved by 0.3% of the gap on average, the relaxation energies by 1.5% of their mean and the barriers by 5% of theirs. In narrower gaps those were 1.3%, 7% and 27%, the last mostly in a few cases. Cross-sections typically moved under twofold, but at worst by over 10⁵ (in Ge). By the later, fuller set of those repeats, about one in nine distances between the minima, and one in seven Huang–Rhys factors, moved by 10% or more. Searching 26 crossings in all coordinates changed their barriers by about 20% of their mean, and lowered 5 by over 0.1 eV. In a small cell, VASP's HSE06 repeated 172 sums of the two relaxation energies to 0.3% of their mean in the wider gaps, and to 0.5% in the narrower. In one more it ended in another electronic state, and was 55% higher. A barrier that rests on an extended curve is rough. Searching 61 defects again, with three times the random moves, found a lower state at 7 of their 183 stable charges (4%).", "definitions": "Q is the mass-weighted distance along the straight line from the higher charge's minimum (x = 0) to the lower's (x = 1). A charge's relaxation energy is its energy at the other's structure above its own minimum. Its phonon energy is from the cell's curvature along Q about that minimum, and its Huang–Rhys factor counts the phonons in its relaxation. A barrier on the curves is the least classical energy at which the two states meet, with the carrier at its band's edge. Tunnelling or a crossing off the line can make a real activation energy far lower, and a repulsive centre's field adds to it. Marcus's is (released − λ)²/4λ, for the mean relaxation energy λ, where the two are within twofold. A capture is inverted if it releases more than the final charge's relaxation energy. Light's energies are vertical ones, between the level and that band's edge. They're given where they lie in the gap and both charges keep the carrier on the defect, and don't show that it glows. A width is at half height, for a Gaussian. It takes one vibration along the line for all those in the cell, and so is narrower than they would give wherever soft and stiff ones both take part. A cross-section is for direct capture by many phonons alone, into one final structure, and is the coefficient over √(3kT/m), with the density-of-states mass. It leaves out capture through excited or hydrogen-like states, other vibrations, Auger capture and light, so a real one can be far larger. The carrier is taken to be in its band, though many oxides trap holes by themselves. A host's atom between the sites, with an empty site beside it, has sometimes just swung aside by about 1 Å, with its bonds whole. A small v is a vacancy.", "notes_with_values_in_HSE06_unless_they_name_another_method": ["Some of these results are doubtful; see the notes after them."], "band_gap_eV": {"HSE06": 3.02, "DD-r²SCAN": 4.08, "HISS": 4.04, "r²SCAN": 1.79}, "level_above_valence_band_eV": {"HSE06": 0.93, "DD-r²SCAN": 1.55, "HISS": 1.43, "r²SCAN": 0.14}, "distance_between_the_minima_u½Å": {"HSE06": 5.18, "DD-r²SCAN": 5.07, "HISS": 5.13, "r²SCAN": 4.83}, "longest_move_of_an_atom_Å": {"HSE06": 0.63, "DD-r²SCAN": 0.61, "HISS": 0.61, "r²SCAN": 0.57}, "part_of_each_relaxation_energy_from_ions_beyond_the_cell_eV": 0.26, "states": [{"charge": 0, "net_spin_μB": 1, "structure_in_HSE06": "One F lies between the sites, with 2 Zn at 1.93 Å, 1 Ga at 2.03 Å and 3 O at 2.31 to 2.33 Å.", "relaxation_is_a_rough_one_from_an_extended_curve_in": "r²SCAN", "relaxation_energy_eV": {"HSE06": 0.93, "DD-r²SCAN": 1.19, "HISS": 1.49, "r²SCAN": 0.94}, "phonon_energy_meV": {"HSE06": 20, "DD-r²SCAN": 21, "HISS": 22, "r²SCAN": 17}, "Huang_Rhys_factor": {"HSE06": 38.0, "DD-r²SCAN": 47.0, "HISS": 59.0, "r²SCAN": 45.0}}, {"charge": -1, "net_spin_μB": 0, "structure_in_HSE06": "One F lies between the sites, with 1 Ga at 1.95 Å, 2 Zn at 2.01 Å and 6 O at 2.35 to 2.44 Å.", "relaxation_energy_eV": {"HSE06": 1.89, "DD-r²SCAN": 1.95, "HISS": 2.05, "r²SCAN": 1.53}, "phonon_energy_meV": {"HSE06": 26, "DD-r²SCAN": 27, "HISS": 28, "r²SCAN": 25}, "Huang_Rhys_factor": {"HSE06": 65.0, "DD-r²SCAN": 66.0, "HISS": 69.0, "r²SCAN": 55.0}}], "electron_capture": {"reaction": "F_i(0) + e⁻ → F_i(-1)", "centre": "neutral", "energy_released_eV": {"HSE06": 2.09, "DD-r²SCAN": 2.54, "HISS": 2.61, "r²SCAN": 1.65}, "barrier_on_the_curves_eV": {"HSE06": 0.01, "DD-r²SCAN": 0.04, "HISS": 0.04, "r²SCAN": 0.0}, "Marcus's_barrier_eV": {"DD-r²SCAN": 0.15, "HISS": 0.1, "r²SCAN": 0.04}, "emitted_light_eV": {"HSE06": 0.21, "DD-r²SCAN": 0.58, "HISS": 0.56, "r²SCAN": 0.12}, "absorbed_light_that_frees_the_carrier_eV": {"DD-r²SCAN": 3.72}, "no_cross_section": "No usable electron–phonon coupling was obtained."}, "hole_capture": {"reaction": "F_i(-1) + h⁺ → F_i(0)", "centre": "attractive", "energy_released_eV": {"HSE06": 0.93, "DD-r²SCAN": 1.55, "HISS": 1.43, "r²SCAN": 0.14}, "barrier_rests_on_an_extended_curve_in": "HSE06, DD-r²SCAN and r²SCAN", "barrier_on_the_curves_eV": {"HSE06": 0.04, "DD-r²SCAN": 0.0, "HISS": 0.0, "r²SCAN": "0.1 to 0.3, by where the extension begins"}, "Marcus's_barrier_eV": {"DD-r²SCAN": 0.0, "HISS": 0.02, "r²SCAN": 0.24}, "emitted_light_eV": {"DD-r²SCAN": 0.36}, "absorbed_light_that_frees_the_carrier_eV": {"HSE06": 2.81, "DD-r²SCAN": 3.5, "HISS": 3.48, "r²SCAN": 1.67}, "doubts_on_the_cross_section": "The coupling along the line is very weak, as it is where symmetry forbids it, so other vibrations, or a band just past the edge, may carry the capture. An attractive centre often captures much faster through its hydrogen-like states.", "direct_multiphonon_cross_section_at_300_K_cm²": {"HSE06": 3.2e-15, "DD-r²SCAN": 1.3e-14, "HISS": 1.5e-14}, "its_range_among_the_hybrids_in_decades": 0.7, "in_HSE06": {"coupling_eV_per_u½Å": 0.0029, "coupling_taken_at": "F_i(0)", "Sommerfeld_factor_at_300_K": 18.0, "coefficient_at_300_K_cm³_per_s": 2.6e-08, "cross_section_cm²": {"150 K": 4.1e-15, "450 K": 2.6e-15}, "its_activation_energy_near_300_K_eV": -0.01}}, "agreement_between_methods": {"the_level_lies": {"in the gap's lower half": "HSE06, DD-r²SCAN, HISS and r²SCAN"}, "the_lower_barrier_on_the_curves_is": {"neither, within 0.05 eV or both too high": "HSE06, DD-r²SCAN and HISS"}, "the_electron's_capture_is": {"inverted": "HSE06, DD-r²SCAN, HISS and r²SCAN"}, "the_hole's_capture_is": {"not inverted": "HSE06, HISS and r²SCAN", "inverted": "DD-r²SCAN"}, "range_of_λ_among_the_hybrids_as_percent_of_its_mean": 23}, "atoms_in_HSE06": {"orbital_that_takes_the_carrier": "By Löwdin's projections at x = 0.5 and one k-point, which can make like atoms differ, it has 45% on O1 (mostly p) and 37% on O9 (mostly p), and 6% on the half of the atoms that is furthest from the defect.", "bonds_and_near_distances_that_change_most_Å_from_0_to_-1": ["Zn1–O1 2.515 → 2.079", "Zn2–O1 2.451 → 2.073", "O1–O9 2.22 → 2.55", "Ga2–O9 2.511 → 2.254", "In1–O6 2.227 → 2.138", "O8–Ga2 1.849 → 1.936", "Ga1–F1 2.032 → 1.949"], "columns": "atom | place at x = 0, in Å from the defect's middle | move to x = 1, in Å | moments at x = 0 and 1, in μB | Bader charges likewise", "nearest_atoms": ["F1 | 0.00 0.00 0.00 | -0.20 -0.11 -0.58 | 0.03 0.00 | -0.78 -0.81", "Zn1 | 1.46 -1.27 0.07 | -0.01 0.22 -0.01 | 0.00 0.00 | 1.40 1.40", "Zn2 | -0.35 1.90 0.07 | 0.16 -0.11 -0.01 | 0.01 0.00 | 1.40 1.40", "Ga1 | -1.76 -1.01 0.13 | -0.03 -0.01 -0.04 | 0.00 0.00 | 2.05 2.04", "O1 | 1.88 1.13 0.71 | -0.23 -0.16 -0.18 | 0.54 0.00 | -1.00 -1.34", "O2 | -2.11 0.90 0.37 | 0.04 -0.01 0.06 | 0.00 0.00 | -1.34 -1.34", "O3 | -0.29 -2.28 0.36 | 0.02 0.05 0.07 | 0.00 0.00 | -1.34 -1.34", "O4 | 1.48 -1.09 -1.93 | 0.04 -0.04 -0.04 | 0.00 0.00 | -1.30 -1.29", "O5 | -0.21 1.84 -1.94 | -0.02 0.06 -0.04 | 0.00 0.00 | -1.30 -1.29", "O6 | -1.84 -1.06 -1.82 | -0.12 -0.07 -0.05 | 0.00 0.00 | -1.32 -1.31", "O7 | -1.84 -1.06 2.24 | -0.01 -0.01 0.03 | 0.00 0.00 | -1.34 -1.34", "Ga2 | 3.32 1.93 -0.04 | -0.13 -0.08 0.17 | 0.01 0.00 | 1.97 1.98", "O8 | 3.15 1.83 -1.88 | -0.01 -0.01 0.07 | 0.00 0.00 | -1.34 -1.34", "O9 | 3.08 1.79 2.46 | 0.08 0.04 -0.07 | 0.38 0.00 | -1.12 -1.35", "In1 | -3.50 -2.03 -2.93 | -0.03 -0.01 -0.05 | 0.00 0.00 | 1.98 1.98", "O10 | -0.15 -1.99 4.60 | 0.00 -0.01 0.00 | 0.00 0.00 | -1.31 -1.31", "O11 | -1.81 0.89 4.61 | 0.00 0.00 -0.01 | 0.00 0.00 | -1.31 -1.31"]}, "curves_in_HSE06": {"columns": "x | Q in u½Å | the cell's energy in eV above its own minimum, of F_i(0) | of F_i(-1). Brackets mark a point that the curve leaves out, as one charge's electrons are changing their state there or before it, and a dash one that wasn't obtained.", "points": ["-1.21 | -6.30 | 2.615 | –", "-0.93 | -4.81 | 1.425 | (5.128)", "-0.65 | -3.35 | 0.634 | (3.968)", "-0.35 | -1.81 | 0.169 | 2.797", "0.00 | 0.00 | 0.000 | 1.625", "0.17 | 0.86 | 0.032 | 1.170", "0.33 | 1.73 | 0.124 | 0.782", "0.50 | 2.59 | 0.268 | 0.463", "0.67 | 3.46 | 0.458 | 0.217", "0.83 | 4.32 | (0.669) | 0.057", "1.00 | 5.18 | (0.674) | 0.000", "1.26 | 6.55 | (0.872) | 0.170", "1.49 | 7.70 | (1.354) | 0.633", "1.70 | 8.81 | (2.165) | 1.435", "1.91 | 9.89 | – | 2.640"]}, "host_crystal": {"primitive_cell_Å": ["6.6346 0.0248 0.0275", "-1.6479 2.8543 0.0000", "1.6985 0.9806 8.6074"], "supercell_matrix": [[-2, -3, 1], [0, 3, -1], [-1, -3, -1]], "nearest_image_Å": 13.2, "means_over_directions_in_r²SCAN": {"optical_permittivity": 4.05, "static_permittivity": 11.9, "mean_longitudinal_optical_phonon_meV": 70}, "masses_of_one_band_and_valley_in_HSE06": {"electron": {"density_of_states": 0.25, "harmonic_mean": 0.25}, "hole": {"density_of_states": 2.1, "harmonic_mean": 1.7}}}, "notes_on_the_results": {"notes_with_values_in_HSE06_unless_they_name_another_method": ["In HSE06, DD-r²SCAN and r²SCAN the carrier changes its orbital on the defect between the minima. The curves keep to one orbital, so barriers beyond that change are less sure.", "In HSE06, DD-r²SCAN and HISS an atom moves by over 0.6 Å, so one straight vibration describes the change only roughly."]}, "run_times": ["HSE06 relaxation and search for lower electronic states in our DFT code, 3 runs (169 atoms): 22 to 27 s each on one H200.", "HSE06 in our DFT code: both charges' relaxations, the points of both curves, and the searches for lower electronic states (169 atoms): 282 s on one H200.", "HSE06 relaxation of the perfect supercell, and band edges in the primitive cell, in our DFT code (168 atoms): 20 s on one H200.", "HSE06 electron–phonon couplings with the band edges in our DFT code (169 atoms): 146 s on one H200.", "DD-r²SCAN in our DFT code: both charges' relaxations, the points of both curves, and the searches for lower electronic states (169 atoms): 367 s on one H200.", "DD-r²SCAN relaxation of the perfect supercell, and band edges in the primitive cell, in our DFT code (168 atoms): 20 s on one H200.", "HISS in our DFT code: both charges' relaxations, the points of both curves, and the searches for lower electronic states (169 atoms): 370 s on one H200.", "HISS relaxation of the perfect supercell, and band edges in the primitive cell, in our DFT code (168 atoms): 41 s on one H200.", "r²SCAN in our DFT code: both charges' relaxations, the points of both curves, and the searches for lower electronic states (169 atoms): 1,262 s on 32 vCPUs (Intel Xeon).", "r²SCAN relaxation of the perfect supercell, and band edges in the primitive cell, in our DFT code (168 atoms): 36 s on 32 vCPUs (AMD EPYC)."]}